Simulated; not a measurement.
{"formula": "PbHS", "space_group": "P2_1/c", "property": "electric field gradients and quadrupole couplings", "method": {"name": "r²SCAN+rVV10", "program": "dft", "known_error": "In our tests on 74 crystals, 83 quadrupole couplings of various elements lay typically 10% from the measured ones, and within 25% four times in five, though small ones can be far off."}, "notes": ["The gradients are for atoms at rest. Vzz is the tensor's principal value of largest size. A coupling is the size of eQVzz/h, for the isotope's tabulated quadrupole moment Q (Stone, IAEA, INDC(NDS)-0833, 2021).", "Spin–orbit coupling is left out, which can move the gradients at and beside Pb. In our tests it moved some heavy elements' by next to nothing, and Bi's in Bi₂Se₃ by over half.", "We haven't compared a gradient at Pb with measurement, so the known error doesn't cover it.", "Our tests had no ²H.", "The remaining notes are on the crystal's structure and ground state.", "The gap in r²SCAN+rVV10 is typically 20 to 30% too narrow, by our tests.", "With spin–orbit coupling a gap in r²SCAN+rVV10 is usually too narrow, so it needn't be nearer the real one than the gap without."], "values": {"sites": {"Pb": {"Vzz_1e21_V_per_m2": -28.6, "asymmetry": 0.04}, "H": {"Vzz_1e21_V_per_m2": 3.03, "asymmetry": 0.0, "isotope": "2H", "quadrupole_coupling_size_MHz": 0.209, "highest_NQR_line_MHz": 0.157}, "S": {"Vzz_1e21_V_per_m2": 0.62, "asymmetry": 0.24, "Vzz_axis": "towards a neighbouring Pb", "isotope": "33S", "quadrupole_coupling_size_MHz": 1.04, "highest_NQR_line_MHz": 0.523}}}, "structure": {"cell": {"a": 8.437, "b": 4.171, "c": 8.358, "beta": 104.63}, "sites": [["Pb", "4e", 0.1813, 0.2508, 0.1711], ["H", "4e", 0.4611, 0.5484, 0.9907], ["S", "4e", 0.1442, 0.7489, 0.4118]], "relaxed_in": "r²SCAN+rVV10", "starting_structure": "a calculated one from the Alexandria database"}, "ground_state": {"method": "r²SCAN+rVV10", "program": "dft", "energy_above_hull_meV_per_atom": 63, "magnetic_order": "none"}, "notes_on_the_results": {"notes": ["By Löwdin's projections, S's p orbital along the axis of Vzz holds 1.55 electrons, and the two across it 1.57 each on average. These counts move charge from anions to cations, so they compare only between sites with like neighbours, and to about 0.03 electron. In our tests an imbalance of under 0.2 electron followed the gradient poorly."]}, "run_times": {"this_property": ["r²SCAN+rVV10 single point with electric field gradients (12 atoms, 144 k-points): 10 s on 16 vCPUs (Intel Xeon).", "r²SCAN+rVV10 single point (12 atoms, 144 k-points): 12 s on 16 vCPUs (Intel Xeon).", "Together these used 5.9 vCPU-minutes."]}}